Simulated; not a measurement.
{"formula": "AgZrF5", "space_group": "Immm", "property": "relaxed structure and formation energy", "method": {"name": "r²SCAN", "program": "dft", "known_error": "On oxides and halides in our tests, it missed measured formation enthalpies by 0.07 eV per atom and volumes by 1% on average. Its competing phases and elements may have used any of our builds. Put on one zero, their energies agreed within 0.13 meV per atom in nine of ten, but about one magnetic run in fifty ended in another state."}, "notes": ["The hull is built from a list of measured and predicted phases of these elements, in the same method. Most of those were relaxed by a learned potential and then loosely by DFT, which in a few left the potential's cell as it was.", "In our tests the cohesive energies of 22 transition metals missed by 0.4 eV per atom on average, and a compound carries its elements' errors in proportion.", "A label such as F1 counts that element's sites, in the structure's order.", "The formation energy is relative to fcc Ag, ω-Zr (lower in r²SCAN than its usual form) and F₂ molecules.", "r²SCAN puts Cu's and Ag's filled d levels too high, so such a compound's gap is typically 1 to 2 eV too narrow, and can close."], "structure": {"cell": {"a": 4.164, "b": 6.968, "c": 8.608}, "sites": [["Ag", "2a", 0, 0, 0], ["Zr", "2c", 0.5, 0.5, 0], ["F", "2d", 0.5, 0, 0.5], ["F", "4h", 0, 0.2859, 0.5], ["F", "4i", 0, 0, 0.2701]], "relaxed_in": "r²SCAN", "before_relaxation": {"source": "a calculated one from the Alexandria database", "space_group": "C2/c", "cell": {"a": 9.487, "b": 7.08, "c": 8.442, "beta": 113.97}, "sites": [["Ag", "4e", 0, 0.4982, 0.25], ["Zr", "4a", 0, 0, 0], ["F", "4e", 0, 0.0053, 0.25], ["F", "8f", 0.0159, 0.2844, 0.0029], ["F", "8f", 0.2308, 0.0207, 0.6078]]}}, "values": {"formation_energy_eV_per_atom": -3.162, "energy_above_hull_meV_per_atom": 90, "cohesive_energy_eV_per_atom": 5.01, "band_gap_eV": 3.44, "gap_is_direct": false, "least_direct_gap_eV": 3.78, "density_g_per_cm3": 3.91, "volume_Å3_per_atom": 17.84, "magnetic_order": "none", "dimensions_of_bonding": 3, "is_polar": false, "nearest_neighbours_Å": {"Zr–F": 1.98, "Ag–F": 2.33}, "neighbours": {"Ag": "6 F (2 at 2.33 and 4 at 2.56 Å) [AgF₆ octahedron, uneven bonds, angles 71 to 109°]", "Zr": "6 F (2 at 1.98, 2 at 1.99 and 2 at 2.08 Å) [ZrF₆ octahedron]", "F1": "2 Zr at 2.08 Å (180° apart)", "F2": "1 Zr at 1.99 Å and 2 Ag at 2.56 Å", "F3": "1 Zr at 1.98 Å and 1 Ag at 2.33 Å (Zr–F–Ag 180°)"}, "lowest_mixture_of_other_formulas": [{"formula": "Ag7Zr6F31", "space_group": "R-3", "share_of_atoms": 0.898, "formation_energy_eV_per_atom": -3.162, "structure_is_from": "the Materials Project"}, {"formula": "ZrF4", "space_group": "P2_1/c", "share_of_atoms": 0.102, "formation_energy_eV_per_atom": -4.045, "structure_is_from": "the Materials Project"}], "energy_above_that_mixture_meV_per_atom": 90}, "notes_on_the_results": {"notes": ["DFT reaches this structure both by itself and after a learned potential has taken the relaxation's first steps. No distortion of lower symmetry was looked for, except any that an order of spins or orbitals brings, so the crystal may be unstable against one.", "The crystal's relaxation began in space group C2/c with 14 atoms in the primitive cell, and ended within 0.03 Å of the higher symmetry of space group Immm.", "Through its 6 F, Ag shares edges with 2 Ag, and corners with 6 Zr. Through its 6 F, Zr shares corners with 6 Ag and 2 Zr (Zr–F–Zr 180°).", "Another structure of this formula, one from Alexandria in space group C2/c, is level with the crystal, and has nearly the same volume.", "No moments survive from a start with parallel spins.", "The band gap is indirect, from the zone-boundary point k = (0.5, 0, 0.5) to Γ. The least direct gap lies at the zone-boundary point k = (0, 0.5, 0.5). Here k is in the reciprocal axes of the conventional cell."]}, "run_times": {"relaxation_and_ground_state": ["The learned potential PET-MAD, first guess at the structure, which DFT may not use (14 atoms): 18 s on 4 vCPUs (AMD EPYC).", "r²SCAN single point, 3 runs (spin-polarised): from 9 s (7 atoms, 80 k-points) to 17 s (14 atoms, 45 k-points) on 4 vCPUs (AMD EPYC), summing to 42 s.", "r²SCAN relaxation, 4 runs: from 6 s (14 atoms, 45 k-points, 5 steps) to 13 s (14 atoms, 45 k-points, 12 steps) on 16 vCPUs (AMD EPYC), summing to 35 s.", "r²SCAN relaxation, 3 runs: from 8 s (7 atoms, 80 k-points, 2 steps) to 18 s (14 atoms, 30 k-points, 6 steps) on 4 vCPUs (AMD EPYC), summing to 38 s.", "r²SCAN single point with band energies, 3 runs (7 atoms, 80 k-points): from 6 s (bands at 13 k-points) to 10 s (bands at 94 k-points) on 4 vCPUs (AMD EPYC), summing to 24 s.", "Together these used 17 vCPU-minutes."]}}